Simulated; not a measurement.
{"formula": "BaNb2As2", "space_group": "I4/mmm", "property": "plasma frequency and Fermi velocity", "method": {"name": "r²SCAN", "program": "The DFT code and BoltzTraP2 26.3.1", "known_error": "In our tests on 28 metals, its plasma frequencies missed the measured ones by 13% in the median and were mostly too high, most of all in the magnets Fe and FeSn, at 1.7 and 2.6 times the measured."}, "notes": ["BoltzTraP2 interpolated the bands from 161 irreducible k-points. The sums over the Fermi surface are at 300 K, without spin–orbit coupling. The plasma frequency is Drude's, unscreened. All electrons are taken to have one mean free path λ, which isn't calculated. Correlations that make electrons heavier are left out."], "structure": {"cell": {"a": 4.066, "c": 14.307}, "sites": [["Ba", "2a", 0, 0, 0], ["Nb", "4d", 0, 0.5, 0.25], ["As", "4e", 0, 0, 0.3701]], "relaxed_in": "r²SCAN", "starting_structure": "a calculated one from the Alexandria database"}, "values": {"plasma_frequency_eV": 3.46, "rms_fermi_velocity_1e5_m_per_s": 4.98, "resistivity_times_mean_free_path_1e-16_ohm_m2": 22.2, "lowest_plasma_frequency_eV": 1.95, "highest_plasma_frequency_eV": 4.01, "resistivity_times_mean_free_path_along_best_axis_1e-16_ohm_m2": 17.6, "resistivity_times_mean_free_path_along_worst_axis_1e-16_ohm_m2": 47.0}, "ground_state": {"method": "r²SCAN", "program": "dft", "energy_above_hull_meV_per_atom": 21, "magnetic_order": "none"}, "notes_on_the_results": {"notes": ["The plasma frequency is 4.01 eV in the ab plane and 1.95 along c, with a root mean square of 3.46. On their own k-mesh, these sums have 0.44 states per eV and atom at the Fermi level.", "The resistivity times λ is 17.6 × 10⁻¹⁶ Ω m² in the ab plane and 47.0 along c, with a harmonic mean of 22.2."]}, "run_times": {"this_property": ["r²SCAN single point with band energies, 3 runs (5 atoms, 400 k-points): from 13 s (bands at 87 k-points) to 23 s (bands at 320 k-points) on 4 vCPUs (AMD EPYC), summing to 53 s.", "BoltzTraP2, band interpolation and Boltzmann transport, 2 runs (5 atoms, 4 bands): 3 s (87 irreducible k-points) and 4 s (161 irreducible k-points) on 4 vCPUs (AMD EPYC).", "Together these used 4.0 vCPU-minutes."]}}